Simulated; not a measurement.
{"material": "amorphous Ta₀.₉Zr₀.₁O₂.₄₅ on GaP", "family": "amorphous insulators on silicon, germanium and other cubic channels", "design": {"channel": "GaP", "host": "Ta", "guest": "Zr", "share": 0.1, "nitrogen": 0}, "what": "one cell of amorphous Ta₀.₉Zr₀.₁O₂.₄₅", "formula": "Ta26Zr3O71", "method": "Quenched from the melt with the learned potential PET-MAD, which also gave the vibrations, and relaxed with its cell in r²SCAN (our DFT code). The gap with vibrations is from one snapshot, so its difference from the gap at rest is noisy. A gap is at Γ. It passes over one filled level for every 20 anions, and up to as many empty ones that are spread over fewer than ten atoms. The optical permittivity is from r²SCAN in VASP.", "check_against_measurements": {"summary": "This method failed its check, against internal photoemission from one group on 12 channels and photoemission from seven groups on silicon. Between channels, a change in the insulator's conduction edge over the channel's valence edge was 0.68 eV off (root mean square), where 0.5 was allowed and predicting no change gives 0.70. A change of insulator was 0.69 eV off for electrons, against 0.64, and 0.87 for holes, against 0.92. Without silica, both were about twice as far off as predicting no change. Against internal photoemission, the conduction edges of insulators other than silica lay 0.5 eV too low on silicon, on average, and 0.5 eV too high on germanium. Barriers for holes were 0.7 eV too high on average, and Al₂O₃'s and HfO₂'s on silicon 0.9 to 2.3 eV too high. Nine of the alloy channels weren't compared, SiGe among them. The channel's gap, which the barrier for electrons subtracts, is unchecked, as are the density, the permittivity and the bonds.", "properties": {}}, "caveats": ["By our own rule, a cell is partly crystallised if its cations' strongest Bragg peak is over half a perfect crystal's. Glassy ones have 0.15 to 0.4 of it, and some lie between.", "The hybrid's gaps of these glasses can miss those of real films by about 2 eV either way. Silica's is 9.9 eV against a measured 8.9 (Afanas'ev and Stesmans, 2000)."], "quench_ps": 13.8, "partly_crystallised": false, "density_g_cm3": 6.613, "optical_permittivity_zz": 3.835, "gap_ev": {"r2scan": 4.034, "hse06": 5.122, "dielectric_dependent_pbe0": 5.994, "dielectric_dependent_pbe0_with_vibrations": 5.582}, "cations": {"Ta": {"anions_around": 5.462, "median_bond_angstrom": 1.94}, "Zr": {"anions_around": 6.333, "median_bond_angstrom": 2.145}}, "largest_force_left_ev_angstrom": 0.047, "structure_from_learned_potential": {"lattice_angstrom": [[11.524, 0.0, 0.0], [0.0, 11.524, 0.0], [0.0, 0.0, 11.524]], "sites_fractional": [["O", 0.3023, 0.7274, 0.8778], ["Ta", 0.0156, 0.6295, 0.4719], ["Ta", 0.5264, 0.0729, 0.8518], ["O", 0.6066, 0.7085, 0.3904], ["Ta", 0.9078, 0.1776, 0.3694], ["O", 0.9657, 0.9044, 0.6355], ["O", 0.9133, 0.5265, 0.8683], ["Ta", 0.3327, 0.7598, 0.2474], ["O", 0.4341, 0.2293, 0.8461], ["O", 0.3601, 0.3244, 0.6409], ["Ta", 0.1299, 0.8953, 0.5915], ["O", 0.6499, 0.1465, 0.9252], ["O", 0.8157, 0.1017, 0.2619], ["O", 0.9923, 0.9326, 0.9624], ["O", 0.5494, 0.1311, 0.6972], ["Ta", 0.7283, 0.7924, 0.4623], ["O", 0.686, 0.6117, 0.7778], ["O", 0.4636, 0.417, 0.2895], ["Ta", 0.6235, 0.4008, 0.1845], ["O", 0.5783, 0.5716, 0.1974], ["O", 0.7082, 0.832, 0.6169], ["Ta", 0.6623, 0.7922, 0.7783], ["O", 0.4474, 0.54, 0.5326], ["O", 0.7929, 0.416, 0.6826], ["O", 0.2962, 0.3961, 0.9307], ["O", 0.1986, 0.7104, 0.1752], ["O", 0.0511, 0.7546, 0.8192], ["O", 0.9815, 0.6808, 0.0703], ["O", 0.6788, 0.7965, 0.1307], ["Ta", 0.095, 0.04, 0.0331], ["O", 0.5789, 0.4177, 0.7742], ["O", 0.158, 0.572, 0.9674], ["O", 0.4475, 0.7808, 0.134], ["O", 0.9947, 0.4574, 0.1305], ["O", 0.8703, 0.0553, 0.8098], ["O", 0.5709, 0.7553, 0.9166], ["Zr", 0.2069, 0.0582, 0.3395], ["O", 0.2114, 0.2291, 0.2999], ["Ta", 0.3319, 0.2478, 0.977], ["O", 0.391, 0.6427, 0.3396], ["O", 0.2058, 0.0102, 0.5121], ["O", 0.3903, 0.971, 0.8161], ["O", 0.9675, 0.1516, 0.0201], ["Zr", 0.2869, 0.4812, 0.5941], ["Ta", 0.4854, 0.1174, 0.1744], ["O", 0.8677, 0.7197, 0.45], ["O", 0.6037, 0.3247, 0.5619], ["Ta", 0.3142, 0.563, 0.8906], ["Ta", 0.5393, 0.5566, 0.3875], ["O", 0.8889, 0.482, 0.4472], ["Ta", 0.9525, 0.904, 0.8021], ["O", 0.8746, 0.8491, 0.1932], ["O", 0.288, 0.8915, 0.3213], ["Ta", 0.7562, 0.4026, 0.5326], ["O", 0.777, 0.0245, 0.0523], ["O", 0.5845, 0.9936, 0.1972], ["Ta", 0.7504, 0.958, 0.1966], ["O", 0.3827, 0.0936, 0.291], ["O", 0.4368, 0.0945, 0.0146], ["O", 0.438, 0.58, 0.9946], ["O", 0.1251, 0.9639, 0.7635], ["O", 0.1947, 0.1665, 0.9734], ["Ta", 0.3004, 0.3642, 0.2826], ["Ta", 0.554, 0.5731, 0.6791], ["O", 0.0281, 0.0839, 0.4043], ["O", 0.8208, 0.2503, 0.4883], ["Ta", 0.2609, 0.8783, 0.8288], ["O", 0.9699, 0.6114, 0.6402], ["Ta", 0.8289, 0.703, 0.1217], ["Ta", 0.8236, 0.1432, 0.9378], ["O", 0.3732, 0.2737, 0.1332], ["Ta", 0.0325, 0.5975, 0.7864], ["Ta", 0.1068, 0.5799, 0.1217], ["Ta", 0.9113, 0.4571, 0.2713], ["O", 0.1784, 0.5227, 0.7504], ["O", 0.7852, 0.3764, 0.1998], ["O", 0.8208, 0.8074, 0.8269], ["O", 0.6614, 0.4451, 0.3654], ["Ta", 0.564, 0.6829, 0.0611], ["O", 0.6334, 0.4134, 0.0252], ["O", 0.0349, 0.5823, 0.3084], ["Zr", 0.7473, 0.4606, 0.8781], ["O", 0.3936, 0.5435, 0.7435], ["O", 0.6232, 0.9452, 0.8162], ["O", 0.5897, 0.2384, 0.2025], ["O", 0.1184, 0.0208, 0.1886], ["Ta", 0.5083, 0.2903, 0.6892], ["O", 0.0909, 0.777, 0.4804], ["O", 0.7301, 0.6171, 0.0127], ["O", 0.2825, 0.4031, 0.4354], ["O", 0.6562, 0.5559, 0.5452], ["O", 0.1502, 0.5555, 0.5196], ["O", 0.2478, 0.8138, 0.6668], ["O", 0.8178, 0.6019, 0.2419], ["O", 0.7334, 0.922, 0.3723], ["O", 0.2215, 0.4715, 0.1911], ["O", 0.5259, 0.7294, 0.6862], ["O", 0.9796, 0.3081, 0.311], ["O", 0.8141, 0.3021, 0.9018], ["O", 0.2153, 0.9352, 0.9764]]}, "structure_after_r2scan": {"lattice_angstrom": [[11.626, -0.057, -0.005], [-0.057, 11.658, -0.072], [-0.005, -0.072, 11.327]], "sites_fractional": [["O", 0.298, 0.7279, 0.883], ["Ta", 0.0168, 0.6282, 0.4729], ["Ta", 0.5262, 0.0734, 0.8454], ["O", 0.6099, 0.7089, 0.3916], ["Ta", 0.9117, 0.1801, 0.3718], ["O", 0.9656, 0.9013, 0.6372], ["O", 0.9115, 0.5243, 0.8696], ["Ta", 0.3321, 0.7596, 0.2524], ["O", 0.4366, 0.2309, 0.8427], ["O", 0.3598, 0.3279, 0.6371], ["Ta", 0.1295, 0.8935, 0.5937], ["O", 0.6517, 0.142, 0.9204], ["O", 0.8209, 0.0978, 0.2658], ["O", 0.9962, 0.9346, 0.9648], ["O", 0.5457, 0.1328, 0.6897], ["Ta", 0.734, 0.7905, 0.462], ["O", 0.6839, 0.6122, 0.7809], ["O", 0.4614, 0.4198, 0.2893], ["Ta", 0.6195, 0.4001, 0.1845], ["O", 0.5779, 0.5707, 0.1988], ["O", 0.7148, 0.8265, 0.6198], ["Ta", 0.6612, 0.7926, 0.7814], ["O", 0.4487, 0.5372, 0.5342], ["O", 0.7864, 0.4203, 0.6835], ["O", 0.3012, 0.3983, 0.9315], ["O", 0.2037, 0.7005, 0.1765], ["O", 0.0439, 0.7514, 0.8204], ["O", 0.9826, 0.6773, 0.0714], ["O", 0.6786, 0.7943, 0.1378], ["Ta", 0.0978, 0.0459, 0.0318], ["O", 0.5745, 0.418, 0.7724], ["O", 0.1532, 0.5688, 0.9647], ["O", 0.4475, 0.7796, 0.1395], ["O", 0.9903, 0.4546, 0.1241], ["O", 0.8716, 0.0523, 0.8085], ["O", 0.571, 0.7595, 0.9216], ["Zr", 0.2089, 0.0587, 0.3427], ["O", 0.2181, 0.2277, 0.3052], ["Ta", 0.3337, 0.25, 0.9734], ["O", 0.3936, 0.6466, 0.3454], ["O", 0.2061, 0.0085, 0.5166], ["O", 0.3902, 0.9699, 0.8136], ["O", 0.9695, 0.1531, 0.0167], ["Zr", 0.2858, 0.4846, 0.5943], ["Ta", 0.4872, 0.1168, 0.1725], ["O", 0.8704, 0.7168, 0.4486], ["O", 0.6034, 0.325, 0.5567], ["Ta", 0.312, 0.5646, 0.8933], ["Ta", 0.5404, 0.5595, 0.3889], ["O", 0.8874, 0.4818, 0.4451], ["Ta", 0.9502, 0.9005, 0.8055], ["O", 0.8754, 0.8507, 0.1864], ["O", 0.2825, 0.8917, 0.3216], ["Ta", 0.7533, 0.4038, 0.5294], ["O", 0.78, 0.0266, 0.0515], ["O", 0.5885, 0.9975, 0.1926], ["Ta", 0.7525, 0.9575, 0.1967], ["O", 0.3829, 0.0881, 0.2871], ["O", 0.4385, 0.0972, 0.0099], ["O", 0.437, 0.5844, 0.996], ["O", 0.1253, 0.9586, 0.767], ["O", 0.1971, 0.1688, 0.9668], ["Ta", 0.3002, 0.3642, 0.2801], ["Ta", 0.5532, 0.5731, 0.6819], ["O", 0.0332, 0.0938, 0.4117], ["O", 0.8231, 0.2561, 0.4889], ["Ta", 0.2626, 0.8775, 0.8324], ["O", 0.9736, 0.6025, 0.6409], ["Ta", 0.8304, 0.7025, 0.1187], ["Ta", 0.8249, 0.1433, 0.9357], ["O", 0.3747, 0.2719, 0.1329], ["Ta", 0.0335, 0.5946, 0.7923], ["Ta", 0.1038, 0.5756, 0.1245], ["Ta", 0.9081, 0.4545, 0.2673], ["O", 0.1789, 0.524, 0.7496], ["O", 0.7806, 0.3763, 0.1984], ["O", 0.817, 0.8103, 0.839], ["O", 0.6595, 0.4466, 0.365], ["Ta", 0.5644, 0.6846, 0.0659], ["O", 0.6299, 0.4117, 0.0226], ["O", 0.0347, 0.5782, 0.3058], ["Zr", 0.7467, 0.4589, 0.8759], ["O", 0.3925, 0.5473, 0.7454], ["O", 0.6182, 0.9443, 0.8081], ["O", 0.5875, 0.2398, 0.2065], ["O", 0.1169, 0.0294, 0.1901], ["Ta", 0.5056, 0.2912, 0.6838], ["O", 0.0886, 0.7763, 0.4795], ["O", 0.7271, 0.617, 0.0127], ["O", 0.278, 0.4093, 0.4331], ["O", 0.6553, 0.5573, 0.5455], ["O", 0.1556, 0.5644, 0.517], ["O", 0.246, 0.8115, 0.6677], ["O", 0.8202, 0.602, 0.2392], ["O", 0.7379, 0.9198, 0.3729], ["O", 0.2173, 0.4636, 0.1851], ["O", 0.5273, 0.7285, 0.6875], ["O", 0.9781, 0.3085, 0.3053], ["O", 0.811, 0.3008, 0.8996], ["O", 0.2174, 0.9388, 0.9808]]}, "run_times": ["r²SCAN and HSE06 on the channel's crystal in our DFT code (8 atoms): 15 s on 16 vCPUs (AMD EPYC).", "melt, quench and vibrations of the glass with PET-MAD, 6 runs (100 atoms): 765 to 1,054 s each on 4 vCPUs (Intel Xeon).", "r²SCAN relaxation of the glass in our DFT code, 6 runs (100 atoms): 142 to 385 s each on 16 vCPUs (AMD EPYC, Intel Xeon).", "levels of the glass in our DFT code, once with HSE06 and twice with dielectric-dependent PBE0, 6 runs (100 atoms): 244 to 753 s each on 16 vCPUs (AMD EPYC, Intel Xeon).", "melt and quench of the insulator on the channel with PET-MAD, 10 runs (214 atoms): 816 to 1,119 s each on 16 vCPUs (AMD EPYC, Intel Xeon).", "r²SCAN relaxation of the stack in our DFT code, 10 runs (214 atoms): 151 to 403 s each on 16 vCPUs (AMD EPYC, Intel Xeon)."]}